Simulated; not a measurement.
{"material": "Ti on AlAs(110)", "family": "semiconductors under one contact", "design": {"semiconductor": "AlAs", "face": "(110)", "contact": "Ti"}, "name": "Ti on AlAs(110)", "semiconductor": "AlAs", "semiconductor_face": "(110)", "contact": "Ti", "contact_structure": "hcp", "contact_space_group": "P6_3/mmc", "spin": "none, so any magnetic order is left out", "terminating_element": null, "segregated_element": null, "method": "Periodic cells of alternating semiconductor and contact, each with two interfaces and its own orientation of the contact, which takes the strain. The learned potential PET-MAD chose each cell's endings and arrangement. Our DFT code then relaxed all but the semiconductor's middle in r²SCAN (PAW, 480 eV). A barrier joins r²SCAN's Fermi level to the bulk's HSE06 band edges through the electrostatic potential in that middle, with spin–orbit coupling in the valence edge. It and the interface energy are means of the cell's two interfaces. The interface energy is against the bulk semiconductor and the strained contact, whose strain energy is the learned potential's, at the chemical potentials given, which are in the middle of any range that is left free, and against the pure element for any added atoms. That with no reservoir has each cell at the potentials that favour it least, of those that the two crystals allow. A relaxation has settled once its forces are under 0.12 eV/Å and the next step promises under 0.03 eV, or once they are under 0.35 eV/Å and two steps have gained under 0.03 eV.", "check_against_measurements": {"summary": "The calculated electron barriers were compared with 84 published values, for cleanly laid metals and a few silicides on 16 semiconductors, and their difference between two semiconductors under one contact was 0.42 eV off (root mean square), or 0.38 eV without two partly finished cases. Diamond, SiC, GaN and ZnO were then set aside, as their barriers had been 0.6 to 1.2 eV off in separate checks of changing the contact, and on the other eleven it was 0.30 eV off, against 0.58 eV for predicting none, with barriers that were 0.16 eV too low on average, and nearly 0.4 eV on ZnS, ZnTe and CdTe. The difference between two contacts on one III–V crystal was worse than predicting none, and so was that between two nitrides or other such compounds on Si or Ge. On Ge, counting a later comparison, six of the seven contacts that were calculated under 0.35 eV measure 0.49 to 0.60. The ordered alloys, InAs, GaSb, AlSb, AlP, BP, BAs, BeTe, CdSe, the polar faces of CdS, compound contacts on any of these but Si and Ge, hole barriers, interface energies and the effect of changing the face are unchecked.", "properties": {"electron barrier": {"bar": "missed, with an error in a change of 0.42 eV, against a bar of 0.40 and 1.50 for predicting no change, once two partly finished cases are counted", "least_change_taken_as_resolved": "0.45 eV"}}, "failed": {"a barrier's change between two contacts on one III–V crystal": "an error in a change of 0.22 eV, against a bar of 0.40 and 0.17 for predicting no change", "a barrier's change between two nitrides or other such compounds on Si or Ge": "an error in a change of 0.36 eV, against a bar of 0.40 and 0.26 for predicting no change"}}, "notes": ["arsenic's chemical potential is against its layers as r²SCAN relaxed them, which lie much further apart than in grey arsenic", "every interface is clean and at 0 K; the search lets the outer 3 to 4 Å of each crystal mix, which for a reactive metal can take up most or all of the contact, as that may be only 11 Å thick", "the search is short and can miss the lowest arrangement, and the barriers have no image lowering or band bending", "the k-mesh is shifted to leave out the zone's centre, so states at a band's very edge aren't sampled; a negative barrier means that the Fermi level lies in the band, and its size is rough", "VASP supplied the band edges' small steps from the k-mesh to the true extrema, and the spin–orbit shift"], "caution": "Some of these results are doubtful; see the notes after them.", "electron_barrier_eV": 0.66, "hole_barrier_eV": 1.34, "hse06_band_gap_eV": 1.99, "interface_energy_J_per_m2": -0.19, "interface_energy_with_no_reservoir_J_per_m2": 0.12, "values_are": "means over the cells", "cells_without_a_result": 0, "barrier_standard_error_eV": 0.08, "barrier_standard_error_is": "from these cells' scatter", "chemical_potentials_against_the_elements_eV": {"Al": -0.63, "As": -0.63, "Ti": 0.0}, "cells": [{"contact_face": "(10-11)", "contact_strains_percent": [1.1, -3.3], "area_angstrom2": 91.1, "formula": "Al55As62Ti71", "electron_barrier_eV": 0.7, "hole_barrier_eV": 1.29, "interface_energy_J_per_m2": -0.38, "rough_electron_barriers_at_the_semiconductors_upper_and_lower_faces_from_the_field_in_its_middle_eV": [0.64, 0.76], "k_mesh": [4, 2, 1], "largest_force_eV_per_angstrom": 0.119, "relaxation_settled": true, "thickest_mixed_layer_angstrom": 3.8, "contact_atoms": 71, "contact_atoms_over_3.6_angstrom_from_the_semiconductors": 27, "structure_from_the_learned_potential": {"lattice_angstrom": [[4.014, 5.676, 0.0], [-12.041, 5.676, 0.0], [-2.504, 3.462, 41.93]], "species": ["Ti", "Ti", "Ti", "Ti", "Ti", "Ti", "Ti", "Ti", "Ti", "Ti", "Ti", "Ti", "As", "As", "Ti", "As", "Ti", "Ti", "Ti", "As", "Ti", "Ti", "Ti", "Ti", "Ti", "As", "Ti", "Ti", "Al", "Al", "Al", "As", "As", "As", "Al", "As", "Al", "As", "As", "As", "Al", "Al", "Al", "Al", "Al", "Al", "Al", "As", "As", "As", "As", "Al", "As", "Al", "As", "Al", "As", "Al", "As", "Al", "As", "Al", "As", "Al", "As", "Al", "As", "Al", "As", "Al", "As", "Al", "As", "Al", "As", "Al", "As", "Al", "As", "Al", "As", "Al", "As", "Al", "As", "Al", "As", "Al", "As", "Al", "As", "Al", "As", "Al", "As", "Al", "As", "Al", "As", "Al", "As", "Al", "As", "Al", "As", "Al", "As", "As", "As", "As", "As", "Al", "Al", "Al", "Al", "Al", "Al", "Al", "As", "As", "Al", "As", "As", "Al", "As", "Al", "As", "As", "As", "Ti", "Al", "Al", "Al", "Ti", "Al", "As", "As", "As", "Ti", "Ti", "Ti", "As", "Ti", "Ti", "Ti", "Ti", "Ti", "Al", "Ti", "As", "Ti", "As", "Ti", "Ti", "Ti", "Ti", "Ti", "Ti", "Ti", "Ti", "Ti", "Ti", "Ti", "Ti", "Ti", "Ti", "Ti", "Ti", "Ti", "Ti", "Ti", "Ti", "Ti", "Ti", "Ti", "Ti", "Ti", "Ti", "Ti", "Ti", "Ti", "Ti", "Ti", "Ti", "Ti", "Ti", "Ti", "Ti"], "cartesian_positions_angstrom": [[-10.737, 7.457, -17.422], [-6.004, 10.348, -17.27], [-0.036, 7.373, -17.014], [-4.732, 4.467, -16.721], [-5.53, 7.258, -16.7], [0.704, 4.533, -16.485], [2.996, 5.821, -17.105], [-3.43, 9.255, -16.722], [-2.674, 6.345, -16.813], [-1.832, 3.529, -16.646], [-8.276, 6.296, -16.114], [-7.89, 9.1, -15.874], [-1.768, 8.172, -15.08], [-10.103, 8.22, -15.107], [-11.117, 5.861, -15.025], [1.716, 6.914, -15.22], [-5.137, 9.671, -14.656], [-0.588, 5.976, -14.345], [-3.78, 6.45, -14.324], [-6.57, 7.484, -14.181], [-3.471, 3.416, -14.304], [-6.389, 4.904, -14.2], [2.345, 4.735, -13.92], [-0.42, 2.923, -14.03], [-9.046, 6.778, -13.216], [0.026, 0.756, -12.701], [-7.127, 9.728, -12.698], [-2.09, 8.14, -12.522], [-2.141, 4.95, -12.53], [-2.65, 1.74, -12.373], [-4.827, 7.698, -12.206], [-4.638, 4.663, -12.265], [-8.171, 4.471, -12.186], [0.424, 4.653, -12.16], [-9.396, 9.041, -11.48], [-2.049, 7.066, -10.143], [-8.081, 11.227, -10.216], [-6.038, 7.217, -10.089], [-10.052, 7.127, -10.021], [-2.046, 1.388, -9.986], [-8.02, 5.753, -10.045], [-4.09, 5.67, -9.984], [-0.018, 5.681, -9.896], [-2.029, 8.459, -8.064], [-2.024, 2.829, -8.022], [-9.971, 8.545, -7.986], [-6.01, 8.57, -8.01], [-7.997, 4.274, -8.073], [-4.049, 4.214, -8.035], [-7.991, 9.992, -8.028], [-0.003, 4.199, -7.989], [-8.028, 5.676, -6.021], [-6.021, 7.095, -6.021], [-4.014, 5.676, -6.021], [-2.007, 7.095, -6.021], [-12.041, 5.676, -6.021], [-10.034, 7.095, -6.021], [0.0, 5.676, -6.021], [-2.007, 1.419, -6.021], [-6.021, 8.514, -4.014], [-8.028, 4.257, -4.014], [-6.021, 2.838, -4.014], [-4.014, 4.257, -4.014], [-10.034, 8.514, -4.014], [-8.028, 9.934, -4.014], [-2.007, 2.838, -4.014], [0.0, 4.257, -4.014], [-8.028, 5.676, -2.007], [-6.021, 7.095, -2.007], [-4.014, 5.676, -2.007], [-2.007, 7.095, -2.007], [0.0, 0.0, -2.007], [-10.034, 7.095, -2.007], [0.0, 5.676, -2.007], [-2.007, 1.419, -2.007], [-6.021, 8.514, 0.0], [-8.028, 4.257, 0.0], [-6.021, 2.838, 0.0], [-4.014, 4.257, 0.0], [-10.034, 8.514, 0.0], [-8.028, 9.934, 0.0], [-2.007, 2.838, 0.0], [0.0, 4.257, 0.0], [-8.028, 5.676, 2.007], [-6.021, 7.095, 2.007], [-4.014, 5.676, 2.007], [-2.007, 7.095, 2.007], [-12.041, 5.676, 2.007], [-10.034, 7.095, 2.007], [0.0, 5.676, 2.007], [-2.007, 1.419, 2.007], [-6.021, 8.514, 4.014], [-8.028, 4.257, 4.014], [-6.021, 2.838, 4.014], [-4.014, 4.257, 4.014], [2.007, 2.838, 4.014], [-8.028, 9.934, 4.014], [-2.007, 2.838, 4.014], [0.0, 4.257, 4.014], [-8.028, 5.676, 6.021], [-6.021, 7.095, 6.021], [-4.014, 5.676, 6.021], [-2.007, 7.095, 6.021], [-12.041, 5.676, 6.021], [-10.034, 7.095, 6.021], [0.0, 5.676, 6.021], [-2.007, 1.419, 6.021], [-4.035, 4.221, 8.012], [-8.031, 9.943, 8.02], [0.014, 4.27, 8.05], [-8.037, 4.221, 8.044], [-1.999, 2.87, 7.971], [-10.024, 8.514, 8.023], [-2.029, 8.451, 8.13], [-6.041, 8.511, 7.996], [-3.947, 5.738, 9.912], [-8.007, 11.455, 9.93], [-0.07, 5.728, 10.032], [-2.027, 1.451, 9.974], [-9.955, 7.091, 10.065], [-7.996, 5.534, 10.108], [-6.053, 7.016, 9.941], [-2.019, 7.185, 10.303], [-1.988, 3.092, 11.773], [-3.86, 4.628, 12.096], [-9.955, 8.639, 11.978], [-7.941, 10.093, 11.961], [0.071, 4.39, 12.113], [-7.857, 4.083, 12.159], [-3.343, 7.104, 12.891], [-5.962, 8.502, 11.844], [-5.347, 3.419, 13.699], [-0.452, 6.376, 13.649], [-0.009, 0.663, 13.842], [-5.377, 10.413, 13.949], [-9.644, 7.202, 14.032], [-2.306, 1.94, 13.92], [-5.856, 7.135, 13.943], [-7.775, 8.984, 14.259], [-2.39, 4.504, 14.382], [-2.248, 6.962, 15.439], [2.703, 5.049, 15.454], [-7.671, 6.262, 15.729], [-5.105, 8.618, 15.987], [-3.937, 2.737, 16.012], [1.676, 2.729, 16.186], [-10.686, 5.472, 16.212], [-0.068, 5.194, 16.165], [-0.991, 1.961, 16.227], [-6.645, 3.818, 16.101], [-4.65, 5.652, 15.786], [-7.588, 8.62, 16.786], [-2.628, 4.73, 17.546], [2.642, 4.737, 18.037], [-3.383, 7.555, 17.976], [-8.121, 4.681, 18.175], [-8.996, 7.214, 18.314], [-2.265, 1.863, 18.283], [-6.087, 6.889, 18.255], [-0.023, 3.802, 18.522], [-5.257, 4.0, 18.313], [-0.779, 6.672, 18.422], [0.437, 1.026, 18.626], [-6.69, 9.746, 18.821], [-4.182, 5.894, 20.221], [-4.884, 8.586, 20.487], [-9.661, 5.816, 20.622], [1.819, 2.917, 20.433], [1.066, 5.904, 20.45], [-3.583, 3.014, 20.27], [-6.848, 5.123, 20.622], [-7.566, 7.807, 20.723], [-8.401, 10.658, 20.863], [-0.877, 2.162, 20.835], [-1.577, 5.066, 20.557], [-2.2, 7.954, 20.581], [-5.736, 6.987, 22.828], [-6.493, 9.667, 22.717], [-11.184, 6.703, 22.762], [0.332, 4.121, 22.542], [-0.427, 7.163, 22.746], [-5.049, 4.132, 22.534], [-8.367, 6.083, 22.983], [-9.157, 8.839, 23.169], [2.117, 6.013, 23.287], [-2.3, 3.332, 22.683], [-3.089, 6.201, 22.825], [-3.616, 8.931, 23.061]]}, "structure_relaxed_in_r2scan": {"lattice_angstrom": [[4.014, 5.676, 0.0], [-12.041, 5.676, 0.0], [-2.541, 3.423, 41.883]], "species": ["Ti", "Ti", "Ti", "Ti", "Ti", "Ti", "Ti", "Ti", "Ti", "Ti", "Ti", "Ti", "As", "As", "Ti", "As", "Ti", "Ti", "Ti", "As", "Ti", "Ti", "Ti", "Ti", "Ti", "As", "Ti", "Ti", "Al", "Al", "Al", "As", "As", "As", "Al", "As", "Al", "As", "As", "As", "Al", "Al", "Al", "Al", "Al", "Al", "Al", "As", "As", "As", "As", "Al", "As", "Al", "As", "Al", "As", "Al", "As", "Al", "As", "Al", "As", "Al", "As", "Al", "As", "Al", "As", "Al", "As", "Al", "As", "Al", "As", "Al", "As", "Al", "As", "Al", "As", "Al", "As", "Al", "As", "Al", "As", "Al", "As", "Al", "As", "Al", "As", "Al", "As", "Al", "As", "Al", "As", "Al", "As", "Al", "As", "Al", "As", "Al", "As", "As", "As", "As", "As", "Al", "Al", "Al", "Al", "Al", "Al", "Al", "As", "As", "Al", "As", "As", "Al", "As", "Al", "As", "As", "As", "Ti", "Al", "Al", "Al", "Ti", "Al", "As", "As", "As", "Ti", "Ti", "Ti", "As", "Ti", "Ti", "Ti", "Ti", "Ti", "Al", "Ti", "As", "Ti", "As", "Ti", "Ti", "Ti", "Ti", "Ti", "Ti", "Ti", "Ti", "Ti", "Ti", "Ti", "Ti", "Ti", "Ti", "Ti", "Ti", "Ti", "Ti", "Ti", "Ti", "Ti", "Ti", "Ti", "Ti", "Ti", "Ti", "Ti", "Ti", "Ti", "Ti", "Ti", "Ti", "Ti", "Ti", "Ti", "Ti"], "cartesian_positions_angstrom": [[-10.802, 7.445, -17.362], [-6.005, 10.316, -17.205], [-0.044, 7.398, -17.026], [-4.717, 4.486, -16.697], [-5.485, 7.298, -16.756], [0.7, 4.481, -16.456], [3.022, 5.853, -16.991], [-3.407, 9.288, -16.749], [-2.701, 6.348, -16.824], [-1.856, 3.545, -16.601], [-8.251, 6.274, -16.118], [-7.96, 9.113, -15.896], [-1.804, 8.178, -15.085], [-10.123, 8.172, -15.056], [-11.054, 5.806, -14.977], [1.639, 6.92, -15.184], [-5.085, 9.678, -14.605], [-0.662, 5.965, -14.383], [-3.777, 6.421, -14.287], [-6.571, 7.493, -14.232], [-3.516, 3.431, -14.303], [-6.358, 4.917, -14.201], [2.333, 4.725, -13.947], [-0.478, 2.9, -14.066], [-8.95, 6.749, -13.213], [-0.004, 0.75, -12.711], [-7.222, 9.702, -12.72], [-2.089, 8.165, -12.522], [-2.131, 4.892, -12.572], [-2.68, 1.719, -12.4], [-4.858, 7.769, -12.211], [-4.606, 4.634, -12.229], [-8.079, 4.474, -12.158], [0.407, 4.655, -12.176], [-9.445, 9.033, -11.479], [-2.046, 7.058, -10.126], [-8.105, 11.204, -10.242], [-6.038, 7.244, -10.086], [-10.066, 7.11, -10.021], [-2.052, 1.391, -10.0], [-8.015, 5.772, -10.034], [-4.103, 5.687, -9.984], [-0.011, 5.676, -9.893], [-2.03, 8.462, -8.067], [-2.029, 2.826, -8.032], [-9.964, 8.531, -8.0], [-6.015, 8.586, -8.009], [-7.994, 4.285, -8.062], [-4.048, 4.223, -8.029], [-8.001, 9.999, -8.026], [0.0, 4.188, -7.982], [-8.028, 5.676, -6.021], [-6.021, 7.095, -6.021], [-4.014, 5.676, -6.021], [-2.007, 7.095, -6.021], [-12.041, 5.676, -6.021], [-10.034, 7.095, -6.021], [0.0, 5.676, -6.021], [-2.007, 1.419, -6.021], [-6.021, 8.514, -4.014], [-8.028, 4.257, -4.014], [-6.021, 2.838, -4.014], [-4.014, 4.257, -4.014], [-10.034, 8.514, -4.014], [-8.028, 9.934, -4.014], [-2.007, 2.838, -4.014], [0.0, 4.257, -4.014], [-8.028, 5.676, -2.007], [-6.021, 7.095, -2.007], [-4.014, 5.676, -2.007], [-2.007, 7.095, -2.007], [0.0, 0.0, -2.007], [-10.034, 7.095, -2.007], [0.0, 5.676, -2.007], [-2.007, 1.419, -2.007], [-6.021, 8.514, 0.0], [-8.028, 4.257, 0.0], [-6.021, 2.838, 0.0], [-4.014, 4.257, 0.0], [-10.034, 8.514, 0.0], [-8.028, 9.934, 0.0], [-2.007, 2.838, 0.0], [0.0, 4.257, 0.0], [-8.028, 5.676, 2.007], [-6.021, 7.095, 2.007], [-4.014, 5.676, 2.007], [-2.007, 7.095, 2.007], [-12.041, 5.676, 2.007], [-10.034, 7.095, 2.007], [0.0, 5.676, 2.007], [-2.007, 1.419, 2.007], [-6.021, 8.514, 4.014], [-8.028, 4.257, 4.014], [-6.021, 2.838, 4.014], [-4.014, 4.257, 4.014], [2.007, 2.838, 4.014], [-8.028, 9.934, 4.014], [-2.007, 2.838, 4.014], [0.0, 4.257, 4.014], [-8.028, 5.676, 6.021], [-6.021, 7.095, 6.021], [-4.014, 5.676, 6.021], [-2.007, 7.095, 6.021], [-12.041, 5.676, 6.021], [-10.034, 7.095, 6.021], [0.0, 5.676, 6.021], [-2.007, 1.419, 6.021], [-4.057, 4.237, 8.008], [-8.03, 9.959, 8.014], [0.002, 4.279, 8.044], [-8.05, 4.232, 8.03], [-2.021, 2.881, 7.98], [-10.028, 8.532, 8.02], [-2.045, 8.456, 8.129], [-6.047, 8.508, 8.013], [-3.963, 5.736, 9.937], [-8.026, 11.5, 9.912], [-0.102, 5.735, 10.04], [-2.06, 1.471, 9.978], [-9.976, 7.128, 10.052], [-8.026, 5.55, 10.098], [-6.073, 7.028, 9.966], [-2.044, 7.2, 10.271], [-2.035, 3.097, 11.791], [-3.93, 4.616, 12.126], [-10.008, 8.676, 11.978], [-8.017, 10.123, 11.907], [0.008, 4.414, 12.125], [-7.891, 4.041, 12.094], [-3.372, 7.103, 12.932], [-6.026, 8.512, 11.886], [-5.408, 3.383, 13.752], [-0.42, 6.348, 13.767], [0.029, 0.664, 13.826], [-5.359, 10.404, 13.906], [-9.601, 7.18, 13.97], [-2.263, 1.926, 13.954], [-5.822, 7.14, 13.979], [-7.76, 9.024, 14.22], [-2.396, 4.496, 14.374], [-2.256, 6.961, 15.495], [2.761, 5.076, 15.494], [-7.682, 6.276, 15.707], [-5.07, 8.664, 16.008], [-3.922, 2.698, 16.025], [1.73, 2.78, 16.055], [-10.648, 5.462, 16.174], [-0.17, 5.072, 16.215], [-0.96, 2.058, 16.274], [-6.605, 3.854, 16.163], [-4.606, 5.635, 15.826], [-7.572, 8.622, 16.74], [-2.62, 4.657, 17.583], [2.646, 4.676, 18.05], [-3.351, 7.541, 18.01], [-8.091, 4.703, 18.207], [-9.007, 7.28, 18.299], [-2.223, 1.834, 18.312], [-6.07, 6.873, 18.211], [0.022, 3.786, 18.598], [-5.221, 3.844, 18.393], [-0.745, 6.646, 18.469], [0.46, 1.028, 18.665], [-6.668, 9.74, 18.766], [-4.198, 5.845, 20.184], [-4.861, 8.556, 20.439], [-9.646, 5.798, 20.562], [1.839, 2.887, 20.531], [1.096, 5.87, 20.474], [-3.55, 2.974, 20.329], [-6.837, 5.073, 20.688], [-7.508, 7.768, 20.675], [-8.371, 10.637, 20.806], [-0.842, 2.174, 20.87], [-1.51, 5.058, 20.68], [-2.158, 7.877, 20.628], [-5.745, 6.982, 22.751], [-6.451, 9.674, 22.61], [-11.148, 6.714, 22.695], [0.419, 4.078, 22.685], [-0.423, 7.1, 22.803], [-5.068, 4.084, 22.552], [-8.347, 6.071, 22.925], [-9.066, 8.797, 23.116], [2.187, 6.039, 23.17], [-2.304, 3.311, 22.729], [-3.101, 6.167, 22.788], [-3.639, 8.894, 23.051]]}}, {"contact_face": "(10-11)", "contact_strains_percent": [4.0, -6.0], "area_angstrom2": 91.1, "formula": "Al50As55Ti73", "electron_barrier_eV": 0.76, "hole_barrier_eV": 1.24, "interface_energy_J_per_m2": -0.22, "k_mesh": [6, 2, 1], "largest_force_eV_per_angstrom": 0.082, "relaxation_settled": true, "thickest_mixed_layer_angstrom": 4.4, "contact_atoms": 73, "contact_atoms_over_3.6_angstrom_from_the_semiconductors": 27, "structure_from_the_learned_potential": {"lattice_angstrom": [[0.0, 5.676, 0.0], [-16.055, 0.0, 0.0], [-1.473, -0.007, 39.986]], "species": ["Ti", "Ti", "Ti", "Ti", "Ti", "Ti", "Ti", "Ti", "Ti", "Al", "Ti", "Ti", "As", "Ti", "Ti", "As", "Ti", "Ti", "Ti", "Ti", "Ti", "Ti", "Ti", "Al", "As", "Ti", "Ti", "As", "Ti", "Al", "As", "As", "Ti", "As", "As", "As", "Al", "As", "Al", "Al", "Al", "Al", "Al", "Al", "Al", "As", "As", "As", "As", "Al", "As", "Al", "As", "Al", "As", "Al", "As", "Al", "As", "Al", "As", "Al", "As", "Al", "As", "Al", "As", "Al", "As", "Al", "As", "Al", "As", "Al", "As", "Al", "As", "Al", "As", "Al", "As", "Al", "As", "Al", "As", "Al", "As", "Al", "As", "Al", "As", "Al", "As", "Al", "As", "Al", "As", "Al", "As", "Al", "As", "Al", "As", "Al", "As", "As", "As", "As", "As", "Al", "Al", "Al", "Al", "Al", "Al", "Al", "As", "Al", "As", "As", "As", "As", "Ti", "As", "As", "Ti", "Ti", "As", "Al", "As", "Ti", "Ti", "Ti", "Ti", "Ti", "Ti", "Ti", "Ti", "Ti", "Al", "Ti", "Al", "Ti", "Ti", "Ti", "Ti", "Ti", "Ti", "Ti", "Ti", "Ti", "Ti", "Ti", "Ti", "Ti", "Ti", "Ti", "Ti", "Ti", "Ti", "Ti", "Ti", "Ti", "Ti", "Ti", "Ti", "Ti", "Ti", "Ti", "Ti", "Ti", "Ti", "Ti", "Ti", "Ti", "Ti", "Ti", "Ti"], "cartesian_positions_angstrom": [[-15.832, 2.857, -16.889], [-7.702, 5.512, -16.673], [-13.248, 3.826, -16.671], [-4.935, 0.788, -16.597], [-10.613, 4.697, -16.517], [-2.262, 1.947, -16.473], [-4.471, 3.702, -16.506], [-15.244, 5.749, -16.45], [-1.888, 4.837, -16.437], [-7.142, 2.747, -16.403], [-12.576, 0.984, -16.417], [-9.803, 1.912, -16.308], [-14.256, 2.202, -14.763], [-8.849, 3.987, -14.587], [-11.609, 2.932, -14.331], [-5.538, 1.887, -14.341], [-6.08, 4.742, -14.312], [-3.314, 0.334, -14.244], [-0.52, 0.94, -14.228], [-0.411, 3.828, -14.282], [-8.141, 1.243, -14.142], [-13.688, 5.223, -14.153], [-3.284, 3.198, -14.086], [-10.897, 0.244, -13.99], [-8.036, 4.919, -12.346], [-9.742, 2.777, -12.31], [-14.428, 2.769, -12.298], [-15.468, 5.159, -12.302], [-6.486, 2.883, -12.24], [-1.54, 2.32, -12.243], [-4.437, 4.563, -12.201], [-12.123, 4.13, -12.108], [-1.942, 5.188, -12.044], [-10.082, 1.486, -10.098], [-6.044, 1.562, -10.062], [-13.985, 1.548, -10.048], [-12.039, 5.677, -10.101], [-2.004, 1.319, -10.017], [-8.047, 5.815, -10.013], [-4.173, 5.704, -9.995], [-15.9, 5.748, -9.875], [-10.048, 2.833, -8.037], [-6.056, 2.856, -8.001], [-2.013, 2.833, -8.014], [-13.974, 2.844, -7.993], [-8.047, 4.277, -8.072], [-12.02, 4.294, -8.052], [-4.027, 4.244, -8.035], [-16.024, 4.197, -8.012], [-12.041, 0.0, -6.021], [-14.048, 1.419, -6.021], [-8.028, 0.0, -6.021], [-10.034, 1.419, -6.021], [-4.014, 0.0, -6.021], [-6.021, 1.419, -6.021], [0.0, 0.0, -6.021], [-2.007, 1.419, -6.021], [-10.034, 2.838, -4.014], [-12.041, 4.257, -4.014], [-6.021, 2.838, -4.014], [-8.028, 4.257, -4.014], [-2.007, 2.838, -4.014], [-4.014, 4.257, -4.014], [-14.048, 2.838, -4.014], [0.0, 4.257, -4.014], [-8.028, 0.0, -2.007], [-10.034, 1.419, -2.007], [-4.014, 0.0, -2.007], [-6.021, 1.419, -2.007], [0.0, 0.0, -2.007], [-2.007, 1.419, -2.007], [-12.041, 0.0, -2.007], [-14.048, 1.419, -2.007], [-6.021, 2.838, 0.0], [-8.028, 4.257, 0.0], [-2.007, 2.838, 0.0], [-4.014, 4.257, 0.0], [-14.048, 2.838, 0.0], [0.0, 4.257, 0.0], [-10.034, 2.838, 0.0], [-12.041, 4.257, 0.0], [-4.014, 0.0, 2.007], [-6.021, 1.419, 2.007], [0.0, 0.0, 2.007], [-2.007, 1.419, 2.007], [-12.041, 0.0, 2.007], [-14.048, 1.419, 2.007], [-8.028, 0.0, 2.007], [-10.034, 1.419, 2.007], [-2.007, 2.838, 4.014], [-4.014, 4.257, 4.014], [-14.048, 2.838, 4.014], [0.0, 4.257, 4.014], [-10.034, 2.838, 4.014], [-12.041, 4.257, 4.014], [-6.021, 2.838, 4.014], [-8.028, 4.257, 4.014], [0.0, 0.0, 6.021], [-2.007, 1.419, 6.021], [-12.041, 0.0, 6.021], [-14.048, 1.419, 6.021], [-8.028, 0.0, 6.021], [-10.034, 1.419, 6.021], [-4.014, 0.0, 6.021], [-6.021, 1.419, 6.021], [-0.016, 4.192, 7.978], [-12.022, 4.201, 8.045], [-4.028, 4.268, 8.049], [-8.023, 4.332, 8.075], [-6.054, 2.884, 8.009], [-9.98, 2.849, 8.006], [-2.035, 2.829, 8.008], [-14.049, 2.793, 8.057], [-11.918, 5.733, 9.943], [-3.999, 5.848, 9.927], [-0.154, 5.63, 9.917], [-14.107, 1.246, 10.012], [-8.052, 5.754, 10.112], [-10.014, 1.577, 10.073], [-6.03, 1.537, 10.076], [-2.0, 1.543, 10.061], [-0.375, 4.348, 12.022], [-14.08, 5.531, 12.143], [-8.221, 4.161, 12.12], [-13.137, 2.982, 12.25], [-10.525, 2.948, 12.266], [-2.453, 2.865, 12.293], [-3.942, 5.094, 12.287], [-5.645, 2.66, 12.281], [-11.44, 5.48, 12.469], [-6.538, 5.61, 13.325], [-15.117, 3.158, 13.9], [-1.767, 5.292, 14.044], [-12.511, 1.411, 14.22], [-9.523, 5.336, 14.254], [-4.227, 1.202, 14.195], [-12.459, 4.232, 14.585], [-7.325, 2.906, 14.381], [-4.448, 3.908, 14.482], [-15.067, 0.334, 14.649], [-1.756, 2.53, 14.676], [-10.047, 2.458, 14.808], [-6.272, 5.087, 16.08], [-14.148, 2.363, 16.392], [-3.385, 5.781, 16.428], [-0.716, 1.262, 16.664], [-8.856, 4.084, 16.711], [-0.251, 4.198, 16.512], [-11.017, 0.357, 16.606], [-11.62, 3.145, 16.906], [-8.352, 1.236, 16.572], [-5.651, 2.244, 16.638], [-13.606, 5.238, 16.934], [-2.911, 3.027, 16.873], [-4.611, 4.22, 18.595], [-1.884, 5.258, 18.72], [-7.262, 3.187, 18.87], [-9.884, 2.285, 18.883], [-12.55, 1.442, 18.942], [-15.298, 0.467, 18.842], [-3.976, 1.43, 18.953], [-1.22, 2.486, 19.12], [-6.705, 0.432, 18.778], [-9.288, 5.211, 19.214], [-11.901, 4.394, 19.16], [-14.621, 3.392, 18.928], [-5.526, 2.417, 21.021], [-2.982, 3.562, 20.975], [-8.147, 1.523, 21.13], [-10.96, 0.62, 21.178], [-13.621, 5.385, 21.09], [-0.227, 4.519, 21.017], [-5.0, 5.353, 21.17], [-2.347, 0.788, 21.27], [-7.54, 4.439, 21.339], [-10.329, 3.52, 21.461], [-12.964, 2.643, 21.425], [-15.579, 1.748, 21.224]]}, "structure_relaxed_in_r2scan": {"lattice_angstrom": [[0.0, 5.676, 0.0], [-16.055, 0.0, 0.0], [-1.475, 0.077, 39.922]], "species": ["Ti", "Ti", "Ti", "Ti", "Ti", "Ti", "Ti", "Ti", "Ti", "Al", "Ti", "Ti", "As", "Ti", "Ti", "As", "Ti", "Ti", "Ti", "Ti", "Ti", "Ti", "Ti", "Al", "As", "Ti", "Ti", "As", "Ti", "Al", "As", "As", "Ti", "As", "As", "As", "Al", "As", "Al", "Al", "Al", "Al", "Al", "Al", "Al", "As", "As", "As", "As", "Al", "As", "Al", "As", "Al", "As", "Al", "As", "Al", "As", "Al", "As", "Al", "As", "Al", "As", "Al", "As", "Al", "As", "Al", "As", "Al", "As", "Al", "As", "Al", "As", "Al", "As", "Al", "As", "Al", "As", "Al", "As", "Al", "As", "Al", "As", "Al", "As", "Al", "As", "Al", "As", "Al", "As", "Al", "As", "Al", "As", "Al", "As", "Al", "As", "As", "As", "As", "As", "Al", "Al", "Al", "Al", "Al", "Al", "Al", "As", "Al", "As", "As", "As", "As", "Ti", "As", "As", "Ti", "Ti", "As", "Al", "As", "Ti", "Ti", "Ti", "Ti", "Ti", "Ti", "Ti", "Ti", "Ti", "Al", "Ti", "Al", "Ti", "Ti", "Ti", "Ti", "Ti", "Ti", "Ti", "Ti", "Ti", "Ti", "Ti", "Ti", "Ti", "Ti", "Ti", "Ti", "Ti", "Ti", "Ti", "Ti", "Ti", "Ti", "Ti", "Ti", "Ti", "Ti", "Ti", "Ti", "Ti", "Ti", "Ti", "Ti", "Ti", "Ti", "Ti", "Ti"], "cartesian_positions_angstrom": [[-15.829, 2.748, -16.865], [-7.684, 5.487, -16.655], [-13.258, 3.753, -16.617], [-4.906, 0.749, -16.52], [-10.588, 4.686, -16.549], [-2.228, 1.901, -16.399], [-4.487, 3.655, -16.607], [-15.272, 5.623, -16.382], [-1.885, 4.796, -16.379], [-7.095, 2.71, -16.352], [-12.609, 0.904, -16.409], [-9.771, 1.851, -16.195], [-14.24, 2.116, -14.718], [-8.795, 3.989, -14.654], [-11.654, 2.915, -14.382], [-5.482, 1.847, -14.276], [-6.073, 4.713, -14.299], [-3.251, 0.357, -14.174], [-0.455, 0.874, -14.166], [-0.401, 3.772, -14.236], [-8.062, 1.225, -14.078], [-13.682, 5.157, -14.097], [-3.303, 3.243, -14.204], [-10.883, 0.198, -13.996], [-8.065, 4.829, -12.336], [-9.757, 2.761, -12.363], [-14.256, 2.85, -12.294], [-15.447, 5.097, -12.247], [-6.43, 2.858, -12.2], [-1.713, 2.208, -12.317], [-4.424, 4.56, -12.223], [-12.023, 4.179, -12.111], [-1.908, 5.078, -11.972], [-10.079, 1.495, -10.097], [-6.063, 1.522, -10.025], [-13.986, 1.552, -10.04], [-12.035, 5.696, -10.095], [-2.029, 1.37, -10.012], [-8.077, 5.805, -10.038], [-4.155, 5.715, -10.016], [-15.931, 5.789, -9.883], [-10.049, 2.839, -8.045], [-6.061, 2.867, -8.002], [-2.022, 2.851, -8.004], [-13.986, 2.864, -7.999], [-8.052, 4.286, -8.063], [-12.023, 4.304, -8.048], [-4.031, 4.258, -8.041], [-16.038, 4.222, -8.019], [-12.041, 0.0, -6.021], [-14.048, 1.419, -6.021], [-8.028, 0.0, -6.021], [-10.034, 1.419, -6.021], [-4.014, 0.0, -6.021], [-6.021, 1.419, -6.021], [0.0, 0.0, -6.021], [-2.007, 1.419, -6.021], [-10.034, 2.838, -4.014], [-12.041, 4.257, -4.014], [-6.021, 2.838, -4.014], [-8.028, 4.257, -4.014], [-2.007, 2.838, -4.014], [-4.014, 4.257, -4.014], [-14.048, 2.838, -4.014], [0.0, 4.257, -4.014], [-8.028, 0.0, -2.007], [-10.034, 1.419, -2.007], [-4.014, 0.0, -2.007], [-6.021, 1.419, -2.007], [0.0, 0.0, -2.007], [-2.007, 1.419, -2.007], [-12.041, 0.0, -2.007], [-14.048, 1.419, -2.007], [-6.021, 2.838, 0.0], [-8.028, 4.257, 0.0], [-2.007, 2.838, 0.0], [-4.014, 4.257, 0.0], [-14.048, 2.838, 0.0], [0.0, 4.257, 0.0], [-10.034, 2.838, 0.0], [-12.041, 4.257, 0.0], [-4.014, 0.0, 2.007], [-6.021, 1.419, 2.007], [0.0, 0.0, 2.007], [-2.007, 1.419, 2.007], [-12.041, 0.0, 2.007], [-14.048, 1.419, 2.007], [-8.028, 0.0, 2.007], [-10.034, 1.419, 2.007], [-2.007, 2.838, 4.014], [-4.014, 4.257, 4.014], [-14.048, 2.838, 4.014], [0.0, 4.257, 4.014], [-10.034, 2.838, 4.014], [-12.041, 4.257, 4.014], [-6.021, 2.838, 4.014], [-8.028, 4.257, 4.014], [0.0, 0.0, 6.021], [-2.007, 1.419, 6.021], [-12.041, 0.0, 6.021], [-14.048, 1.419, 6.021], [-8.028, 0.0, 6.021], [-10.034, 1.419, 6.021], [-4.014, 0.0, 6.021], [-6.021, 1.419, 6.021], [-0.015, 4.21, 7.981], [-12.034, 4.199, 8.039], [-4.038, 4.276, 8.042], [-8.038, 4.333, 8.074], [-6.067, 2.887, 8.012], [-9.993, 2.844, 8.02], [-2.035, 2.855, 7.998], [-14.06, 2.787, 8.064], [-11.946, 5.711, 9.955], [-4.005, 5.864, 9.923], [-0.171, 5.654, 9.929], [-14.115, 1.236, 10.012], [-8.066, 5.714, 10.153], [-10.03, 1.543, 10.074], [-6.052, 1.534, 10.062], [-2.014, 1.573, 10.041], [-0.41, 4.348, 12.018], [-14.128, 5.392, 12.118], [-8.269, 4.083, 12.124], [-13.202, 2.882, 12.233], [-10.616, 2.966, 12.21], [-2.443, 2.851, 12.329], [-3.949, 5.2, 12.285], [-5.638, 2.677, 12.236], [-11.484, 5.419, 12.487], [-6.62, 5.552, 13.31], [-15.202, 2.998, 13.865], [-1.748, 5.352, 14.066], [-12.494, 1.348, 14.213], [-9.533, 5.259, 14.251], [-4.356, 1.232, 14.242], [-12.562, 4.164, 14.553], [-7.181, 2.844, 14.41], [-4.442, 3.918, 14.408], [-14.999, 0.185, 14.658], [-1.853, 2.565, 14.699], [-9.993, 2.412, 14.731], [-6.19, 5.168, 16.053], [-14.084, 2.262, 16.382], [-3.385, 5.728, 16.407], [-0.705, 1.232, 16.596], [-8.768, 4.117, 16.713], [-0.206, 4.152, 16.559], [-10.991, 0.303, 16.572], [-11.526, 3.116, 16.844], [-8.306, 1.258, 16.542], [-5.542, 2.328, 16.674], [-13.519, 5.135, 16.994], [-2.858, 3.004, 16.91], [-4.489, 4.295, 18.668], [-1.835, 5.3, 18.663], [-7.267, 3.146, 18.785], [-9.851, 2.238, 18.796], [-12.487, 1.483, 18.949], [-15.275, 0.43, 18.786], [-3.935, 1.459, 18.889], [-1.199, 2.526, 19.148], [-6.706, 0.375, 18.726], [-9.256, 5.197, 19.262], [-11.834, 4.374, 19.196], [-14.624, 3.327, 18.964], [-5.518, 2.581, 20.813], [-2.98, 3.552, 20.992], [-8.063, 1.638, 21.118], [-10.925, 0.621, 21.175], [-13.63, 5.38, 20.982], [-0.206, 4.588, 21.003], [-4.951, 5.482, 21.2], [-2.341, 0.771, 21.198], [-7.515, 4.61, 21.293], [-10.3, 3.504, 21.453], [-12.935, 2.602, 21.508], [-15.543, 1.787, 21.212]]}}, {"contact_face": "(0001)", "contact_strains_percent": [5.3, -3.3], "area_angstrom2": 91.1, "formula": "Al45As51Ti71", "electron_barrier_eV": 0.42, "hole_barrier_eV": 1.57, "interface_energy_J_per_m2": -0.11, "rough_electron_barriers_at_the_semiconductors_upper_and_lower_faces_from_the_field_in_its_middle_eV": [0.24, 0.6], "depth_of_the_deepest_atom_whose_bonding_differs_from_the_bulks_angstrom": 4.1, "k_mesh": [6, 2, 1], "largest_force_eV_per_angstrom": 0.074, "relaxation_settled": true, "thickest_mixed_layer_angstrom": 2.8, "contact_atoms": 71, "contact_atoms_over_3.6_angstrom_from_the_semiconductors": 27, "structure_from_the_learned_potential": {"lattice_angstrom": [[0.0, 5.676, 0.0], [-16.055, 0.0, 0.0], [-4.81, 1.907, 36.571]], "species": ["Ti", "Ti", "Ti", "Ti", "Ti", "Ti", "Ti", "Ti", "Ti", "Ti", "Ti", "Ti", "As", "As", "As", "As", "Ti", "Ti", "Ti", "Ti", "Ti", "Ti", "Ti", "Ti", "Ti", "As", "As", "As", "Al", "Ti", "Ti", "Al", "Al", "As", "Al", "Al", "Al", "As", "Al", "Al", "As", "As", "As", "Al", "As", "Al", "As", "Al", "As", "Al", "As", "Al", "As", "Al", "As", "Al", "As", "Al", "As", "Al", "As", "Al", "As", "Al", "As", "Al", "As", "Al", "As", "Al", "As", "Al", "As", "Al", "As", "Al", "As", "Al", "As", "Al", "As", "Al", "As", "Al", "As", "Al", "As", "Al", "As", "Al", "As", "Al", "As", "Al", "As", "Al", "As", "Al", "As", "As", "As", "Al", "As", "Al", "As", "Al", "Al", "Al", "Al", "As", "As", "Ti", "Al", "As", "As", "Al", "Ti", "Ti", "As", "Ti", "Ti", "Ti", "Ti", "Ti", "Ti", "Ti", "Ti", "Ti", "Al", "As", "As", "Ti", "Ti", "Ti", "Ti", "Ti", "Ti", "Ti", "Ti", "Ti", "Ti", "Ti", "Ti", "Ti", "Ti", "Ti", "Ti", "Ti", "Ti", "Ti", "Ti", "Ti", "Ti", "Ti", "Ti", "Ti", "Ti", "Ti", "Ti", "Ti", "Ti", "Ti", "Ti", "Ti", "Ti", "Ti", "Ti"], "cartesian_positions_angstrom": [[-1.43, 4.888, -15.046], [-11.765, 1.929, -14.986], [-6.721, 2.052, -14.881], [-3.865, 0.603, -14.842], [-3.856, 3.351, -14.783], [-9.215, 0.592, -14.762], [-14.796, 3.826, -14.675], [-11.994, 4.798, -14.66], [-9.311, 3.366, -14.616], [-1.18, 2.067, -14.569], [-14.447, 1.014, -14.626], [-6.624, 4.784, -14.335], [-13.077, 2.797, -12.926], [-16.156, 5.553, -12.94], [-4.628, 5.008, -12.744], [-8.508, 4.887, -12.585], [-5.068, 2.261, -12.507], [-10.912, 0.832, -12.51], [-2.285, 3.87, -12.407], [-8.061, 2.148, -12.272], [-13.566, 5.44, -12.257], [-2.434, 1.044, -12.21], [-15.479, 2.304, -12.145], [-10.849, 3.774, -12.133], [-6.536, 4.295, -10.945], [-10.067, 2.031, -10.307], [-6.322, 1.49, -10.268], [-1.154, 2.656, -10.42], [-9.212, 5.344, -10.25], [-4.224, 5.511, -10.338], [-0.252, 5.335, -10.362], [-3.773, 2.57, -10.199], [-11.932, 5.497, -10.133], [-14.214, 1.082, -10.022], [-2.227, 0.755, -9.05], [-14.039, 2.724, -8.097], [-6.097, 2.768, -8.09], [-8.049, 4.361, -8.185], [-10.034, 2.89, -7.994], [-1.927, 3.08, -7.837], [-12.064, 4.246, -8.01], [-15.934, 4.332, -8.003], [-4.08, 4.279, -8.063], [-12.041, 0.0, -6.021], [-14.048, 1.419, -6.021], [-8.028, 0.0, -6.021], [-10.034, 1.419, -6.021], [-4.014, 0.0, -6.021], [-6.021, 1.419, -6.021], [0.0, 0.0, -6.021], [-2.007, 1.419, -6.021], [-10.034, 2.838, -4.014], [-12.041, 4.257, -4.014], [-6.021, 2.838, -4.014], [-8.028, 4.257, -4.014], [-2.007, 2.838, -4.014], [-4.014, 4.257, -4.014], [-14.048, 2.838, -4.014], [0.0, 4.257, -4.014], [-8.028, 0.0, -2.007], [-10.034, 1.419, -2.007], [-4.014, 0.0, -2.007], [-6.021, 1.419, -2.007], [0.0, 0.0, -2.007], [-2.007, 1.419, -2.007], [-12.041, 0.0, -2.007], [-14.048, 1.419, -2.007], [-6.021, 2.838, 0.0], [-8.028, 4.257, 0.0], [-2.007, 2.838, 0.0], [-4.014, 4.257, 0.0], [-14.048, 2.838, 0.0], [0.0, 4.257, 0.0], [-10.034, 2.838, 0.0], [-12.041, 4.257, 0.0], [-4.014, 0.0, 2.007], [-6.021, 1.419, 2.007], [0.0, 0.0, 2.007], [-2.007, 1.419, 2.007], [-12.041, 0.0, 2.007], [-14.048, 1.419, 2.007], [-8.028, 0.0, 2.007], [-10.034, 1.419, 2.007], [-2.007, 2.838, 4.014], [-4.014, 4.257, 4.014], [-14.048, 2.838, 4.014], [0.0, 4.257, 4.014], [-10.034, 2.838, 4.014], [-12.041, 4.257, 4.014], [-6.021, 2.838, 4.014], [-8.028, 4.257, 4.014], [0.0, 0.0, 6.021], [-2.007, 1.419, 6.021], [-12.041, 0.0, 6.021], [-14.048, 1.419, 6.021], [-8.028, 0.0, 6.021], [-10.034, 1.419, 6.021], [-4.014, 0.0, 6.021], [-6.021, 1.419, 6.021], [-12.029, 4.281, 8.009], [-0.068, 4.274, 8.024], [-14.043, 2.916, 7.961], [-3.975, 4.329, 8.111], [-10.038, 2.802, 7.984], [-8.016, 4.242, 8.113], [-5.956, 2.85, 8.028], [-2.098, 2.706, 8.069], [-16.005, 0.357, 9.761], [-12.53, 5.671, 9.993], [-10.436, 1.427, 9.966], [-14.13, 1.791, 10.107], [-1.912, 4.222, 10.323], [-7.49, 4.972, 10.461], [-2.205, 1.295, 10.3], [-5.63, 2.13, 10.372], [-4.679, 4.664, 10.536], [-10.38, 4.272, 10.586], [-8.231, 2.192, 10.807], [-15.391, 4.538, 11.668], [-13.172, 3.39, 11.972], [-3.606, 2.558, 12.173], [-6.067, 0.655, 12.372], [-10.8, 2.011, 12.491], [-6.217, 3.534, 12.567], [-13.5, 0.561, 12.574], [-0.688, 0.935, 12.583], [-3.293, 5.446, 12.635], [-8.668, 4.623, 12.742], [-1.282, 3.762, 12.89], [-11.197, 4.614, 13.108], [-8.334, 1.759, 13.277], [-15.116, 4.279, 14.412], [-12.556, 2.564, 14.638], [-4.579, 1.285, 14.736], [-4.47, 4.049, 14.762], [-7.063, 5.489, 14.925], [-15.234, 1.386, 14.852], [-10.016, 0.609, 15.008], [-9.783, 3.422, 15.023], [-1.989, 2.382, 14.916], [-1.672, 5.403, 14.98], [-12.735, 5.461, 15.1], [-6.998, 2.725, 15.24], [-6.03, 1.184, 17.335], [-5.936, 4.107, 17.27], [-8.877, 2.258, 17.314], [-11.524, 1.239, 17.248], [-8.696, 5.065, 17.147], [-11.395, 4.059, 17.227], [-14.049, 2.772, 16.924], [-0.862, 1.06, 17.308], [-14.386, 5.56, 17.153], [-0.654, 3.852, 17.078], [-3.443, 2.684, 17.179], [-3.415, 5.562, 17.155], [-7.858, 0.95, 19.444], [-7.543, 3.824, 19.577], [-10.474, 2.498, 19.64], [-12.93, 1.047, 19.717], [-10.349, 5.395, 19.53], [-13.195, 3.927, 19.445], [-15.606, 2.4, 19.39], [-2.322, 1.342, 19.628], [-15.712, 5.346, 19.532], [-2.331, 4.164, 19.491], [-4.862, 2.595, 19.625], [-4.961, 5.345, 19.572]]}, "structure_relaxed_in_r2scan": {"lattice_angstrom": [[0.0, 5.676, 0.0], [-16.055, 0.0, 0.0], [-4.998, 1.748, 36.519]], "species": ["Ti", "Ti", "Ti", "Ti", "Ti", "Ti", "Ti", "Ti", "Ti", "Ti", "Ti", "Ti", "As", "As", "As", "As", "Ti", "Ti", "Ti", "Ti", "Ti", "Ti", "Ti", "Ti", "Ti", "As", "As", "As", "Al", "Ti", "Ti", "Al", "Al", "As", "Al", "Al", "Al", "As", "Al", "Al", "As", "As", "As", "Al", "As", "Al", "As", "Al", "As", "Al", "As", "Al", "As", "Al", "As", "Al", "As", "Al", "As", "Al", "As", "Al", "As", "Al", "As", "Al", "As", "Al", "As", "Al", "As", "Al", "As", "Al", "As", "Al", "As", "Al", "As", "Al", "As", "Al", "As", "Al", "As", "Al", "As", "Al", "As", "Al", "As", "Al", "As", "Al", "As", "Al", "As", "Al", "As", "As", "As", "Al", "As", "Al", "As", "Al", "Al", "Al", "Al", "As", "As", "Ti", "Al", "As", "As", "Al", "Ti", "Ti", "As", "Ti", "Ti", "Ti", "Ti", "Ti", "Ti", "Ti", "Ti", "Ti", "Al", "As", "As", "Ti", "Ti", "Ti", "Ti", "Ti", "Ti", "Ti", "Ti", "Ti", "Ti", "Ti", "Ti", "Ti", "Ti", "Ti", "Ti", "Ti", "Ti", "Ti", "Ti", "Ti", "Ti", "Ti", "Ti", "Ti", "Ti", "Ti", "Ti", "Ti", "Ti", "Ti", "Ti", "Ti", "Ti", "Ti", "Ti"], "cartesian_positions_angstrom": [[-1.371, 4.967, -15.049], [-11.706, 1.894, -14.915], [-6.671, 2.03, -14.822], [-3.776, 0.707, -14.897], [-3.792, 3.458, -14.784], [-9.204, 0.54, -14.74], [-14.757, 3.827, -14.638], [-11.879, 4.789, -14.65], [-9.246, 3.324, -14.639], [-1.157, 2.191, -14.589], [-14.444, 1.021, -14.64], [-6.6, 4.721, -14.404], [-13.03, 2.798, -12.904], [-16.129, 5.601, -12.924], [-4.641, 5.135, -12.807], [-8.439, 4.882, -12.594], [-5.003, 2.401, -12.51], [-10.812, 0.78, -12.424], [-2.301, 4.017, -12.429], [-8.006, 2.155, -12.27], [-13.494, 5.449, -12.335], [-2.391, 1.186, -12.246], [-15.391, 2.351, -12.135], [-10.8, 3.763, -12.171], [-6.466, 4.3, -10.996], [-10.046, 2.027, -10.28], [-6.248, 1.535, -10.275], [-1.145, 2.811, -10.508], [-9.198, 5.295, -10.255], [-4.153, 5.551, -10.395], [-0.098, 5.182, -10.385], [-3.741, 2.593, -10.218], [-11.955, 5.485, -10.121], [-14.198, 1.096, -10.049], [-2.067, 0.772, -9.261], [-14.06, 2.714, -8.123], [-6.097, 2.771, -8.098], [-8.039, 4.372, -8.162], [-10.019, 2.894, -7.996], [-1.951, 2.99, -7.897], [-12.068, 4.232, -7.999], [-15.979, 4.304, -7.975], [-4.089, 4.272, -8.093], [-12.041, 0.0, -6.021], [-14.048, 1.419, -6.021], [-8.028, 0.0, -6.021], [-10.034, 1.419, -6.021], [-4.014, 0.0, -6.021], [-6.021, 1.419, -6.021], [0.0, 0.0, -6.021], [-2.007, 1.419, -6.021], [-10.034, 2.838, -4.014], [-12.041, 4.257, -4.014], [-6.021, 2.838, -4.014], [-8.028, 4.257, -4.014], [-2.007, 2.838, -4.014], [-4.014, 4.257, -4.014], [-14.048, 2.838, -4.014], [0.0, 4.257, -4.014], [-8.028, 0.0, -2.007], [-10.034, 1.419, -2.007], [-4.014, 0.0, -2.007], [-6.021, 1.419, -2.007], [0.0, 0.0, -2.007], [-2.007, 1.419, -2.007], [-12.041, 0.0, -2.007], [-14.048, 1.419, -2.007], [-6.021, 2.838, 0.0], [-8.028, 4.257, 0.0], [-2.007, 2.838, 0.0], [-4.014, 4.257, 0.0], [-14.048, 2.838, 0.0], [0.0, 4.257, 0.0], [-10.034, 2.838, 0.0], [-12.041, 4.257, 0.0], [-4.014, 0.0, 2.007], [-6.021, 1.419, 2.007], [0.0, 0.0, 2.007], [-2.007, 1.419, 2.007], [-12.041, 0.0, 2.007], [-14.048, 1.419, 2.007], [-8.028, 0.0, 2.007], [-10.034, 1.419, 2.007], [-2.007, 2.838, 4.014], [-4.014, 4.257, 4.014], [-14.048, 2.838, 4.014], [0.0, 4.257, 4.014], [-10.034, 2.838, 4.014], [-12.041, 4.257, 4.014], [-6.021, 2.838, 4.014], [-8.028, 4.257, 4.014], [0.0, 0.0, 6.021], [-2.007, 1.419, 6.021], [-12.041, 0.0, 6.021], [-14.048, 1.419, 6.021], [-8.028, 0.0, 6.021], [-10.034, 1.419, 6.021], [-4.014, 0.0, 6.021], [-6.021, 1.419, 6.021], [-12.02, 4.295, 8.003], [-0.036, 4.399, 8.077], [-14.064, 2.963, 7.94], [-3.992, 4.343, 8.144], [-10.074, 2.743, 7.999], [-8.024, 4.186, 8.104], [-5.94, 2.802, 8.064], [-2.034, 2.826, 8.007], [-15.854, 0.519, 9.862], [-12.471, 5.582, 10.108], [-10.34, 1.316, 9.953], [-13.897, 1.858, 10.059], [-1.919, 4.437, 10.404], [-7.431, 4.846, 10.448], [-2.023, 1.518, 10.092], [-5.614, 1.881, 10.327], [-4.651, 4.627, 10.634], [-10.291, 4.114, 10.474], [-8.161, 2.114, 10.822], [-15.499, 4.405, 11.566], [-13.202, 3.514, 12.025], [-3.594, 2.107, 12.072], [-6.112, 0.459, 12.429], [-10.869, 1.903, 12.453], [-6.189, 3.327, 12.522], [-13.831, 0.678, 12.474], [-0.984, 0.526, 12.638], [-3.395, 4.999, 12.935], [-8.623, 4.553, 12.691], [-1.265, 3.398, 12.851], [-11.13, 4.563, 13.005], [-8.389, 1.625, 13.245], [-15.053, 4.206, 14.283], [-12.635, 2.505, 14.664], [-4.714, 1.014, 14.859], [-4.652, 3.703, 14.908], [-7.091, 5.22, 14.951], [-15.363, 1.327, 14.758], [-10.028, 0.621, 14.995], [-9.83, 3.391, 14.975], [-2.18, 2.096, 14.847], [-1.581, 5.074, 15.04], [-12.738, 5.447, 14.864], [-7.15, 2.48, 15.29], [-6.013, 0.989, 17.382], [-6.024, 3.897, 17.336], [-9.037, 2.348, 17.358], [-11.531, 1.067, 17.227], [-8.891, 5.088, 17.111], [-11.548, 3.95, 17.077], [-14.1, 2.397, 17.105], [-0.878, 0.947, 17.272], [-14.382, 5.261, 16.996], [-0.742, 3.665, 17.102], [-3.534, 2.406, 17.226], [-3.457, 5.274, 17.076], [-7.979, 0.905, 19.362], [-7.687, 3.847, 19.544], [-10.726, 2.326, 19.609], [-13.141, 0.828, 19.596], [-10.436, 5.185, 19.466], [-13.269, 3.764, 19.445], [-15.744, 2.318, 19.407], [-2.461, 1.105, 19.549], [-15.763, 5.2, 19.469], [-2.345, 3.952, 19.428], [-4.967, 2.506, 19.623], [-4.902, 5.248, 19.532]]}}, {"contact_face": "(10-10)", "contact_strains_percent": [4.1, 0.4], "area_angstrom2": 113.9, "formula": "Al64As70Ti88", "electron_barrier_eV": 0.75, "hole_barrier_eV": 1.25, "interface_energy_J_per_m2": -0.07, "rough_electron_barriers_at_the_semiconductors_upper_and_lower_faces_from_the_field_in_its_middle_eV": [0.7, 0.8], "k_mesh": [4, 2, 1], "largest_force_eV_per_angstrom": 0.105, "relaxation_settled": true, "thickest_mixed_layer_angstrom": 3.6, "contact_atoms": 88, "contact_atoms_over_3.6_angstrom_from_the_semiconductors": 37, "structure_from_the_learned_potential": {"lattice_angstrom": [[-8.028, 5.676, 0.0], [-4.014, -11.353, 0.0], [-0.579, 4.224, 39.442]], "species": ["Ti", "Ti", "Ti", "Ti", "Ti", "Ti", "Ti", "Ti", "Ti", "Ti", "Ti", "Ti", "Ti", "Ti", "Ti", "Ti", "As", "Ti", "Ti", "Ti", "As", "Ti", "Ti", "Ti", "Ti", "Ti", "Ti", "As", "As", "Ti", "Ti", "Ti", "Ti", "As", "As", "Al", "Al", "As", "Ti", "Al", "Al", "Ti", "Al", "Ti", "Al", "As", "As", "As", "Al", "As", "Al", "As", "Al", "As", "As", "As", "Al", "Al", "Al", "Al", "Al", "Al", "Al", "Al", "As", "As", "As", "As", "As", "Al", "As", "Al", "As", "Al", "As", "Al", "As", "Al", "As", "Al", "As", "Al", "As", "Al", "As", "Al", "As", "Al", "As", "Al", "As", "Al", "As", "Al", "As", "Al", "As", "Al", "As", "Al", "As", "Al", "As", "Al", "As", "Al", "As", "Al", "As", "Al", "As", "Al", "As", "Al", "As", "Al", "As", "Al", "As", "Al", "As", "Al", "As", "Al", "As", "Al", "As", "Al", "As", "Al", "As", "Al", "As", "Al", "As", "Al", "As", "Al", "As", "Al", "As", "As", "As", "As", "As", "Al", "Al", "Al", "Al", "As", "Al", "Al", "Al", "As", "Al", "As", "Al", "As", "Al", "Ti", "Al", "As", "Ti", "Ti", "Ti", "Ti", "Ti", "Ti", "As", "Ti", "As", "Ti", "Ti", "As", "As", "Ti", "Ti", "Ti", "As", "Ti", "Ti", "Ti", "Ti", "Ti", "Ti", "Ti", "Ti", "Ti", "Ti", "Ti", "Ti", "Ti", "Ti", "Ti", "Ti", "Ti", "Ti", "Ti", "Ti", "Ti", "Ti", "Ti", "Ti", "Ti", "Ti", "Ti", "Ti", "Ti", "Ti", "Ti", "Ti", "Ti", "Ti", "Ti", "Ti", "Ti", "Ti", "Ti", "Ti", "Ti", "Ti", "Ti"], "cartesian_positions_angstrom": [[-2.199, 0.302, -17.998], [-9.692, -6.774, -18.046], [-6.695, 1.74, -17.931], [-7.796, -1.245, -17.951], [-5.138, -8.232, -17.95], [-4.254, -5.382, -17.782], [-3.309, -2.484, -17.664], [-8.77, -3.958, -17.561], [-6.05, -3.347, -17.429], [-11.445, -4.717, -17.215], [-6.956, -6.204, -17.102], [-3.968, 2.56, -17.14], [-9.366, 1.235, -17.003], [-10.432, -1.559, -16.969], [-8.391, 4.006, -16.984], [-4.857, -0.164, -16.866], [-7.227, 0.096, -15.884], [-1.699, 1.417, -15.701], [-4.666, -7.067, -15.455], [-9.482, -5.969, -15.489], [-5.007, -2.406, -15.372], [-3.421, -4.371, -15.24], [-6.462, 2.458, -15.147], [-10.499, -3.379, -14.997], [-2.853, -1.119, -14.957], [-7.676, -2.356, -14.9], [-6.197, -4.794, -14.898], [-4.04, 1.356, -14.758], [-9.094, 2.681, -14.685], [-9.314, -0.074, -14.34], [-8.148, 5.24, -14.354], [-7.32, -7.433, -14.351], [-5.675, -0.402, -13.812], [-4.631, -9.116, -13.604], [-8.305, -4.754, -13.543], [-5.944, 4.15, -13.105], [-4.14, -5.794, -13.059], [-9.821, -2.027, -12.883], [-2.494, 0.636, -12.674], [-5.862, -3.168, -12.592], [-2.493, -3.729, -12.543], [-10.524, -4.474, -12.404], [-5.078, 1.767, -12.266], [-7.73, 1.897, -12.278], [-7.7, -0.977, -12.276], [-3.792, -1.554, -12.262], [-8.164, 4.525, -11.872], [-7.705, -7.515, -11.81], [-5.239, -7.949, -11.484], [-6.065, -4.184, -10.212], [-4.102, -5.706, -10.245], [-1.974, -4.29, -10.12], [-4.057, 0.009, -10.165], [-1.927, 1.403, -10.005], [-6.114, 1.473, -9.968], [-10.009, -4.269, -9.948], [-8.01, -5.71, -10.056], [-8.02, -0.062, -9.924], [-7.975, 5.684, -9.76], [-6.003, -2.88, -8.088], [-2.051, -2.868, -8.067], [-6.025, -8.49, -8.0], [-10.054, -2.821, -7.999], [-5.98, 2.865, -7.981], [-4.018, -7.055, -8.108], [-4.02, -1.403, -8.104], [-8.004, -7.072, -8.015], [-8.018, -1.482, -7.969], [-8.04, 4.154, -7.922], [-4.014, 0.0, -6.021], [-6.021, -4.257, -6.021], [-8.028, -5.676, -6.021], [-6.021, 1.419, -6.021], [0.0, 0.0, -6.021], [-2.007, -4.257, -6.021], [-4.014, -5.676, -6.021], [-6.021, -9.934, -6.021], [-8.028, 0.0, -6.021], [-10.034, -4.257, -6.021], [-6.021, -8.514, -4.014], [-4.014, -1.419, -4.014], [-6.021, -2.838, -4.014], [-8.028, -7.095, -4.014], [-10.034, -2.838, -4.014], [-8.028, 4.257, -4.014], [-2.007, -2.838, -4.014], [-4.014, -7.095, -4.014], [-6.021, 2.838, -4.014], [-8.028, -1.419, -4.014], [-4.014, -5.676, -2.007], [-2.007, 1.419, -2.007], [-4.014, 0.0, -2.007], [-6.021, -4.257, -2.007], [-8.028, 0.0, -2.007], [-10.034, -4.257, -2.007], [0.0, 0.0, -2.007], [-2.007, -4.257, -2.007], [-8.028, -5.676, -2.007], [-6.021, 1.419, -2.007], [-2.007, -2.838, 0.0], [-4.014, -7.095, 0.0], [-6.021, -8.514, 0.0], [-4.014, -1.419, 0.0], [-6.021, 2.838, 0.0], [-8.028, -1.419, 0.0], [-10.034, -2.838, 0.0], [-8.028, 4.257, 0.0], [-6.021, -2.838, 0.0], [-8.028, -7.095, 0.0], [0.0, 0.0, 2.007], [-2.007, -4.257, 2.007], [-4.014, -5.676, 2.007], [-2.007, 1.419, 2.007], [-8.028, -5.676, 2.007], [-6.021, 1.419, 2.007], [-8.028, 0.0, 2.007], [-10.034, -4.257, 2.007], [-4.014, 0.0, 2.007], [-6.021, -4.257, 2.007], [-10.034, -2.838, 4.014], [-8.028, 4.257, 4.014], [-2.007, -2.838, 4.014], [-4.014, -7.095, 4.014], [-6.021, -2.838, 4.014], [-8.028, -7.095, 4.014], [-6.021, 2.838, 4.014], [-8.028, -1.419, 4.014], [-6.021, -8.514, 4.014], [-4.014, -1.419, 4.014], [-8.028, 0.0, 6.021], [-10.034, -4.257, 6.021], [0.0, 0.0, 6.021], [-2.007, -4.257, 6.021], [-4.014, 0.0, 6.021], [-6.021, -4.257, 6.021], [-8.028, -5.676, 6.021], [-6.021, 1.419, 6.021], [-4.014, -5.676, 6.021], [-2.007, 1.419, 6.021], [-6.008, -2.609, 7.766], [-3.965, -7.08, 8.032], [-8.086, -7.182, 8.032], [-8.025, 4.232, 8.103], [-3.978, -1.3, 8.129], [-8.046, -1.336, 8.099], [-5.99, -8.471, 8.005], [-10.01, -2.832, 8.002], [-1.993, -2.862, 8.105], [-6.069, 2.56, 8.21], [-5.873, -4.182, 9.601], [-4.844, 0.536, 9.743], [-7.879, -5.654, 9.933], [-7.519, 0.331, 9.951], [-9.977, -4.358, 10.013], [-0.232, 0.038, 10.09], [-2.137, 1.788, 10.222], [-3.959, -6.151, 10.341], [-1.846, -4.321, 10.217], [-5.496, -2.051, 10.973], [-5.849, -4.652, 11.947], [-11.189, -3.101, 11.814], [-6.748, 2.594, 11.683], [-4.177, 2.279, 11.821], [-3.285, -3.572, 12.196], [-0.964, -1.976, 12.044], [-10.483, -6.18, 12.115], [-5.536, -7.716, 12.14], [-5.936, 0.237, 12.221], [-3.406, -0.942, 12.329], [-8.656, -3.981, 12.406], [-7.799, -6.463, 12.384], [-1.372, 0.776, 12.569], [-8.666, 1.024, 12.76], [-7.695, -1.584, 12.673], [-3.977, -5.933, 13.088], [-5.264, -2.331, 13.794], [-9.917, -1.419, 13.982], [-10.726, -4.063, 14.23], [-7.891, 4.876, 14.224], [-6.316, -5.534, 14.423], [-7.289, -8.288, 14.313], [-4.26, 0.45, 14.349], [-6.423, 2.443, 14.306], [-2.381, -1.894, 14.566], [-9.179, -6.238, 14.777], [-4.546, -7.716, 14.914], [-6.983, -0.261, 14.83], [-3.603, -4.359, 14.98], [-7.938, -3.208, 14.913], [-1.662, 0.95, 15.233], [-8.303, 3.158, 16.458], [-3.875, 1.783, 16.732], [-9.238, 0.412, 16.346], [-4.699, -1.255, 16.454], [-10.256, -2.531, 16.573], [-5.788, -3.856, 16.674], [-11.335, -5.443, 16.659], [-6.756, -6.857, 16.663], [-2.959, -3.272, 17.407], [-6.525, 1.021, 17.256], [-3.988, -6.014, 17.22], [-7.539, -1.702, 17.328], [-5.024, -8.946, 17.443], [-8.57, -4.733, 17.211], [-2.145, -0.389, 17.515], [-5.573, 3.854, 17.375], [-8.712, 1.739, 19.012], [-4.4, 0.334, 19.263], [-9.833, -1.059, 19.011], [-5.236, -2.454, 19.053], [-10.771, -3.983, 19.049], [-6.232, -5.399, 19.034], [-7.864, 4.523, 19.067], [-7.327, -8.238, 19.152], [-3.409, -4.577, 19.892], [-7.188, -0.528, 19.869], [-4.516, -7.521, 19.797], [-7.992, -3.268, 19.7], [-1.548, 1.087, 19.978], [-9.062, -6.053, 19.841], [-2.524, -1.777, 19.965], [-6.006, 2.58, 19.926]]}, "structure_relaxed_in_r2scan": {"lattice_angstrom": [[-8.028, 5.676, 0.0], [-4.014, -11.353, 0.0], [-0.648, 4.167, 39.393]], "species": ["Ti", "Ti", "Ti", "Ti", "Ti", "Ti", "Ti", "Ti", "Ti", "Ti", "Ti", "Ti", "Ti", "Ti", "Ti", "Ti", "As", "Ti", "Ti", "Ti", "As", "Ti", "Ti", "Ti", "Ti", "Ti", "Ti", "As", "As", "Ti", "Ti", "Ti", "Ti", "As", "As", "Al", "Al", "As", "Ti", "Al", "Al", "Ti", "Al", "Ti", "Al", "As", "As", "As", "Al", "As", "Al", "As", "Al", "As", "As", "As", "Al", "Al", "Al", "Al", "Al", "Al", "Al", "Al", "As", "As", "As", "As", "As", "Al", "As", "Al", "As", "Al", "As", "Al", "As", "Al", "As", "Al", "As", "Al", "As", "Al", "As", "Al", "As", "Al", "As", "Al", "As", "Al", "As", "Al", "As", "Al", "As", "Al", "As", "Al", "As", "Al", "As", "Al", "As", "Al", "As", "Al", "As", "Al", "As", "Al", "As", "Al", "As", "Al", "As", "Al", "As", "Al", "As", "Al", "As", "Al", "As", "Al", "As", "Al", "As", "Al", "As", "Al", "As", "Al", "As", "Al", "As", "Al", "As", "Al", "As", "As", "As", "As", "As", "Al", "Al", "Al", "Al", "As", "Al", "Al", "Al", "As", "Al", "As", "Al", "As", "Al", "Ti", "Al", "As", "Ti", "Ti", "Ti", "Ti", "Ti", "Ti", "As", "Ti", "As", "Ti", "Ti", "As", "As", "Ti", "Ti", "Ti", "As", "Ti", "Ti", "Ti", "Ti", "Ti", "Ti", "Ti", "Ti", "Ti", "Ti", "Ti", "Ti", "Ti", "Ti", "Ti", "Ti", "Ti", "Ti", "Ti", "Ti", "Ti", "Ti", "Ti", "Ti", "Ti", "Ti", "Ti", "Ti", "Ti", "Ti", "Ti", "Ti", "Ti", "Ti", "Ti", "Ti", "Ti", "Ti", "Ti", "Ti", "Ti", "Ti", "Ti"], "cartesian_positions_angstrom": [[-2.188, 0.301, -17.994], [-9.652, -6.805, -18.025], [-6.692, 1.722, -17.968], [-7.705, -1.261, -18.052], [-5.042, -8.226, -17.936], [-4.218, -5.397, -17.785], [-3.3, -2.487, -17.668], [-8.732, -3.981, -17.565], [-6.039, -3.372, -17.406], [-11.477, -4.752, -17.215], [-6.928, -6.221, -17.107], [-3.916, 2.534, -17.132], [-9.377, 1.215, -17.048], [-10.345, -1.518, -16.922], [-8.323, 3.987, -17.045], [-4.846, -0.178, -16.831], [-7.288, 0.034, -15.909], [-1.715, 1.439, -15.695], [-4.652, -7.046, -15.476], [-9.404, -5.897, -15.454], [-5.052, -2.415, -15.333], [-3.42, -4.358, -15.33], [-6.487, 2.402, -15.196], [-10.576, -3.391, -15.096], [-2.913, -1.092, -14.878], [-7.728, -2.424, -14.844], [-6.182, -4.825, -14.886], [-4.08, 1.397, -14.721], [-9.106, 2.716, -14.763], [-9.286, 0.042, -14.236], [-8.105, 5.355, -14.457], [-7.257, -7.428, -14.273], [-5.734, -0.41, -13.827], [-4.65, -9.064, -13.593], [-8.204, -4.833, -13.449], [-5.97, 4.105, -13.174], [-4.24, -5.686, -13.11], [-9.836, -2.037, -12.944], [-2.543, 0.734, -12.661], [-5.876, -3.156, -12.55], [-2.478, -3.692, -12.556], [-10.444, -4.432, -12.443], [-5.138, 1.732, -12.237], [-7.758, 1.824, -12.268], [-7.717, -1.021, -12.256], [-3.782, -1.546, -12.261], [-8.117, 4.564, -11.961], [-7.76, -7.564, -11.747], [-5.284, -7.888, -11.511], [-6.063, -4.171, -10.193], [-4.1, -5.698, -10.218], [-1.992, -4.281, -10.11], [-4.037, 0.003, -10.175], [-1.899, 1.425, -10.018], [-6.108, 1.419, -9.925], [-9.994, -4.265, -9.949], [-8.004, -5.697, -10.042], [-8.052, -0.05, -9.912], [-7.94, 5.684, -9.81], [-6.003, -2.865, -8.086], [-2.05, -2.869, -8.073], [-6.028, -8.493, -8.001], [-10.06, -2.819, -8.003], [-5.992, 2.87, -7.987], [-4.027, -7.056, -8.088], [-4.011, -1.391, -8.101], [-8.008, -7.076, -8.008], [-8.027, -1.482, -7.964], [-8.049, 4.175, -7.941], [-4.014, 0.0, -6.021], [-6.021, -4.257, -6.021], [-8.028, -5.676, -6.021], [-6.021, 1.419, -6.021], [0.0, 0.0, -6.021], [-2.007, -4.257, -6.021], [-4.014, -5.676, -6.021], [-6.021, -9.934, -6.021], [-8.028, 0.0, -6.021], [-10.034, -4.257, -6.021], [-6.021, -8.514, -4.014], [-4.014, -1.419, -4.014], [-6.021, -2.838, -4.014], [-8.028, -7.095, -4.014], [-10.034, -2.838, -4.014], [-8.028, 4.257, -4.014], [-2.007, -2.838, -4.014], [-4.014, -7.095, -4.014], [-6.021, 2.838, -4.014], [-8.028, -1.419, -4.014], [-4.014, -5.676, -2.007], [-2.007, 1.419, -2.007], [-4.014, 0.0, -2.007], [-6.021, -4.257, -2.007], [-8.028, 0.0, -2.007], [-10.034, -4.257, -2.007], [0.0, 0.0, -2.007], [-2.007, -4.257, -2.007], [-8.028, -5.676, -2.007], [-6.021, 1.419, -2.007], [-2.007, -2.838, 0.0], [-4.014, -7.095, 0.0], [-6.021, -8.514, 0.0], [-4.014, -1.419, 0.0], [-6.021, 2.838, 0.0], [-8.028, -1.419, 0.0], [-10.034, -2.838, 0.0], [-8.028, 4.257, 0.0], [-6.021, -2.838, 0.0], [-8.028, -7.095, 0.0], [0.0, 0.0, 2.007], [-2.007, -4.257, 2.007], [-4.014, -5.676, 2.007], [-2.007, 1.419, 2.007], [-8.028, -5.676, 2.007], [-6.021, 1.419, 2.007], [-8.028, 0.0, 2.007], [-10.034, -4.257, 2.007], [-4.014, 0.0, 2.007], [-6.021, -4.257, 2.007], [-10.034, -2.838, 4.014], [-8.028, 4.257, 4.014], [-2.007, -2.838, 4.014], [-4.014, -7.095, 4.014], [-6.021, -2.838, 4.014], [-8.028, -7.095, 4.014], [-6.021, 2.838, 4.014], [-8.028, -1.419, 4.014], [-6.021, -8.514, 4.014], [-4.014, -1.419, 4.014], [-8.028, 0.0, 6.021], [-10.034, -4.257, 6.021], [0.0, 0.0, 6.021], [-2.007, -4.257, 6.021], [-4.014, 0.0, 6.021], [-6.021, -4.257, 6.021], [-8.028, -5.676, 6.021], [-6.021, 1.419, 6.021], [-4.014, -5.676, 6.021], [-2.007, 1.419, 6.021], [-5.975, -2.616, 7.795], [-3.963, -7.118, 8.022], [-8.043, -7.12, 8.048], [-8.034, 4.196, 8.048], [-3.96, -1.279, 8.085], [-8.042, -1.37, 8.095], [-6.001, -8.478, 8.007], [-10.005, -2.869, 8.025], [-2.014, -2.89, 8.116], [-6.014, 2.61, 8.226], [-5.546, -4.136, 9.622], [-4.848, 0.434, 9.737], [-7.745, -5.633, 9.996], [-7.563, 0.233, 9.993], [-9.999, -4.509, 9.932], [-0.281, -0.031, 10.04], [-2.213, 1.696, 10.172], [-4.018, -6.256, 10.347], [-1.845, -4.404, 10.198], [-5.565, -2.1, 11.062], [-5.997, -4.729, 11.923], [-11.257, -3.243, 11.715], [-6.812, 2.549, 11.664], [-4.262, 2.321, 11.63], [-3.388, -3.696, 12.126], [-1.033, -2.068, 12.014], [-10.518, -6.279, 12.03], [-5.624, -7.839, 12.121], [-5.935, 0.232, 12.218], [-3.472, -1.09, 12.272], [-8.726, -4.073, 12.342], [-7.906, -6.558, 12.391], [-1.449, 0.669, 12.482], [-8.698, 0.976, 12.757], [-7.642, -1.681, 12.677], [-4.094, -6.019, 13.021], [-5.228, -2.428, 13.896], [-9.982, -1.509, 13.865], [-10.797, -4.094, 14.168], [-7.924, 4.822, 14.153], [-6.418, -5.671, 14.344], [-7.323, -8.378, 14.265], [-4.212, 0.318, 14.325], [-6.364, 2.385, 14.255], [-2.397, -1.97, 14.541], [-9.229, -6.285, 14.758], [-4.584, -7.708, 14.906], [-6.934, -0.335, 14.835], [-3.531, -4.531, 14.908], [-7.954, -3.315, 14.855], [-1.704, 0.92, 15.183], [-8.284, 3.018, 16.386], [-3.968, 1.725, 16.673], [-9.241, 0.284, 16.347], [-4.705, -1.304, 16.485], [-10.285, -2.596, 16.495], [-5.772, -3.979, 16.615], [-11.383, -5.492, 16.583], [-6.791, -6.938, 16.653], [-2.966, -3.327, 17.345], [-6.534, 0.88, 17.275], [-4.024, -6.105, 17.24], [-7.552, -1.844, 17.296], [-5.071, -9.019, 17.403], [-8.603, -4.784, 17.189], [-2.176, -0.424, 17.448], [-5.61, 3.849, 17.346], [-8.748, 1.648, 18.94], [-4.432, 0.234, 19.19], [-9.874, -1.202, 18.967], [-5.284, -2.585, 19.021], [-10.779, -4.064, 18.984], [-6.232, -5.451, 19.035], [-7.909, 4.467, 18.989], [-7.338, -8.286, 19.077], [-3.408, -4.664, 19.835], [-7.261, -0.596, 19.826], [-4.542, -7.599, 19.767], [-8.037, -3.352, 19.705], [-1.587, 1.011, 19.912], [-9.105, -6.153, 19.812], [-2.583, -1.876, 19.913], [-6.036, 2.455, 19.802]]}}], "notes_on_the_results": {"notes": ["in cells 1, 2, 3 and 4 the two interfaces together are rich in the semiconductor's anions, as the search could choose among a face's endings and add atoms; a real contact with fewer to draw on could have another barrier", "in all of its cells the two crystals have mixed, so the interface isn't abrupt: the barrier there is that of the mixed layer found, and not of the contact's own crystal and face, and the interface energy includes the heat of that reaction, as far as this thin cell and short search let it go", "the search could add or remove atoms at the chemical potentials given, as if from a reservoir, and the interface energy includes what that gained; had the two crystals been their only source, with pure elements left over, the same cells would give 0.12 J/m², or less if those elements reacted in turn"]}, "run_times": ["structure search with the learned potential PET-MAD, 7 runs (167 to 226 atoms): 738 to 1,158 s each on 16 vCPUs (AMD EPYC).", "r²SCAN relaxation in our DFT code, 3 runs (167 to 188 atoms): 427 to 637 s each on 16 vCPUs (AMD EPYC, Intel Xeon).", "r²SCAN single point in our DFT code (188 atoms): 403 s on 60 vCPUs (AMD EPYC).", "r²SCAN single point in our DFT code, 3 runs (167 to 222 atoms): 163 to 267 s each on 60 vCPUs (AMD EPYC).", "r²SCAN relaxation in our DFT code (222 atoms): 829 s on 60 vCPUs (AMD EPYC)."]}